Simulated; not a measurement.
{"formula": "NaFe(SeO4)2", "space_group": "C2/m", "property": "electronic permittivity and Born charges", "method": {"name": "HSE06 perturbation theory, with the ions held, on the structure from r²SCAN+U (U = 2.5 eV on Fe), in its magnetic order and averaged over that order's domains", "program": "dft", "known_error": "In our tests of HSE06 on 15 magnetic insulators, beside four in which it gave no value or didn't finish, the electronic permittivity was typically 6% from the measured one, and no crystal's mean error was much over 10%, except in two compounds of Eu, whose values were 20 and 51% too high."}, "notes": ["The indices and the reflectance, at normal incidence, hold well below the gap and above the vibrations, and the polarisability is by Clausius and Mossotti's relation. A single permittivity is a mean over directions, and the single index and the reflectance follow from the mean electronic permittivity. The principal indices are listed lowest first, and the birefringence is their spread.", "Tensors have x along a and y in the plane of a and b, and a Born tensor is that of the atom at its site's listed position, with a row for each direction of the field. An element's sites are numbered in the structure's order.", "The structure's stability wasn't tested in HSE06.", "The remaining notes are on the crystal's structure and ground state.", "In our tests on oxides, the gap in r²SCAN with a U missed measured ones by 0.5 eV on average, and was about as often too wide as too narrow.", "r²SCAN+U can choose the wrong magnetic order, or give one to a crystal that really has none."], "values": {"electronic_permittivity": 3.09, "refractive_index": 1.76, "principal_refractive_indices": [1.686, 1.775, 1.809], "birefringence": 0.123, "reflectance_below_the_gap": 0.075, "electronic_polarisability_Å3_per_formula_unit": 15.7, "electronic_permittivity_tensor": [[3.15, 0, 0.01], [0, 3.27, 0], [0.01, 0, 2.84]], "born_charges_e": [{"site": "Na", "mean": 1.22, "tensor": [[1.14, 0, 0.15], [0, 1.13, 0], [-0.19, 0, 1.39]]}, {"site": "Fe", "mean": 4.05, "tensor": [[4.51, 0, -1.1], [0, 4.67, 0], [0.76, 0, 2.96]]}, {"site": "Se", "mean": 3.84, "tensor": [[3.94, 0, 0.75], [0, 4.24, 0], [-0.43, 0, 3.32]]}, {"site": "O1", "mean": -1.72, "tensor": [[-2.8, 0, -0.96], [0, -1.03, 0], [-0.69, 0, -1.31]]}, {"site": "O2", "mean": -1.26, "tensor": [[-1.23, 0, 0.15], [0, -0.98, 0], [0.39, 0, -1.56]]}, {"site": "O3", "mean": -1.75, "tensor": [[-1.37, -0.76, 0.27], [-0.76, -2.56, 0.68], [0.22, 0.49, -1.32]]}]}, "structure": {"cell": {"a": 8.241, "b": 5.465, "c": 7.124, "beta": 91.63}, "sites": [["Na", "2a", 0, 0, 0], ["Fe", "2c", 0, 0, 0.5], ["Se", "4i", 0.3626, 0, 0.7251], ["O", "4i", 0.2374, 0, 0.54], ["O", "4i", 0.2804, 0, 0.9266], ["O", "8j", 0.0194, 0.2538, 0.2925]], "relaxed_in": "r²SCAN+U (U = 2.5 eV on Fe)", "starting_structure": "a measured one from the Crystallography Open Database"}, "ground_state": {"method": "r²SCAN+U", "program": "dft", "energy_above_hull_meV_per_atom": 0, "magnetic_order": "antiferromagnetic"}, "run_times": {"this_property": ["HSE06 single point (24 atoms, 16 k-points, spin-polarised): 27 s on 16 vCPUs (AMD EPYC).", "HSE06 DFPT permittivity and Born charges with their ground state (24 atoms, 16 k-points, further k-points of its own for the field's response, spin-polarised): 4.9 min on 32 vCPUs (AMD EPYC).", "Together these used 2.8 vCPU-hours."]}}